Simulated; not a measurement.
{"formula": "TmAuSn", "space_group": "F-43m", "property": "relaxed structure and formation energy", "method": {"name": "r²SCAN", "program": "our DFT code", "known_error": "On compounds of trivalent lanthanides with 4f in the core in our tests, it missed measured volumes by 1.5% and five formation enthalpies by 0.1 eV per atom on average. Its competing phases and elements may have used one too. Put on one zero, their energies agreed within 0.13 meV per atom in nine of ten, but about one magnetic run in fifty ended in another state."}, "notes": ["A learned potential took the relaxation's first steps, and DFT finished it. No distortion of lower symmetry was looked for, except any that an order of spins or orbitals brings, so the crystal may be unstable against one.", "The values with spin–orbit coupling rest on a further run, with no atom moved. All the others leave it out.", "The hull is built from a list of measured and predicted phases of these elements, in the same method. Most of those were relaxed by a learned potential and then loosely by DFT, which in a few left the potential's cell as it was.", "Tm is calculated as trivalent, with its 4f electrons held in the core, so their moment and levels are left out. Its PAW file is pslibrary's, regenerated with an added f projector that was set by agreement with VASP.", "In an intermetallic compound, boride, carbide or silicide of a transition metal, the gap in r²SCAN can be too wide as well as too narrow.", "With spin–orbit coupling a gap in r²SCAN is usually too narrow, so it needn't be nearer the real one than the gap without.", "Its values with spin–orbit coupling are our DFT code's without it, plus the changes that VASP finds in r²SCAN, since our DFT code can't add it with our PAW files that hold 4f electrons in the core."], "caution": "Some of these results are doubtful; see the notes after them.", "structure": {"cell": {"a": 6.619}, "sites": [["Tm", "4a", 0, 0, 0], ["Au", "4c", 0.25, 0.25, 0.25], ["Sn", "4b", 0.5, 0.5, 0.5]], "relaxed_in": "r²SCAN", "before_relaxation": {"source": "a measured one from the Crystallography Open Database", "space_group": "F-43m", "cell": {"a": 6.591}, "sites": [["Tm", "4a", 0, 0, 0], ["Au", "4c", 0.25, 0.25, 0.25], ["Sn", "4b", 0.5, 0.5, 0.5]]}}, "values": {"formation_energy_eV_per_atom": -0.949, "energy_above_hull_meV_per_atom": 0, "band_gap_eV": 0.1, "gap_is_direct": false, "least_direct_gap_eV": 1.11, "density_g_per_cm3": 11.1, "volume_Å3_per_atom": 24.17, "magnetic_order_without_4f_moments": "none", "formation_energy_with_spin_orbit_eV_per_atom": -0.951, "band_gap_with_spin_orbit_eV": 0.0, "dimensions_of_bonding": 3, "is_polar": false, "nearest_neighbours_Å": {"Au–Sn": 2.87, "Tm–Au": 2.87}, "neighbours": {"Tm": "4 Au at 2.87 Å and 6 Sn at 3.31 Å", "Au": "4 Tm at 2.87 Å and 4 Sn at 2.87 Å", "Sn": "4 Au at 2.87 Å and 6 Tm at 3.31 Å"}, "lowest_mixture_of_other_formulas": [{"formula": "Tm2Au2Sn", "space_group": "P4_2/mnm", "share_of_atoms": 0.833, "formation_energy_eV_per_atom": -0.929, "structure_is_from": "the Materials Project"}, {"formula": "Sn", "share_of_atoms": 0.167}], "energy_above_that_mixture_meV_per_atom": -175}, "measured": ["Measured at an unlisted temperature: a = 6.591 Å (Rare Earths in Modern Science and Technology, (Rare Earth Res. Conf.) 1, 480, 1976; COD 1510303). The relaxed volume is 1.3% larger.", "Measured: volume 23.86 Å³/atom (diffraction)."], "notes_on_the_results": {"notes": ["With a gap as narrow as this crystal's, r²SCAN can put the wrong valley lowest, as it does in Ge.", "The formation energy is relative to hcp Tm (with weak ferromagnetic 5d moments in r²SCAN; another order or stacking of that metal may lie slightly lower), fcc Au and grey Sn.", "Learned potentials relaxed some other structures of this formula and put them higher, and DFT didn't calculate them. The nearest are in space groups P6_3mc and P6_3/mmc, and are estimated to lie about 90 and 95 meV per atom higher.", "The relaxed crystal is itself among the listed phases, one from the Materials Project, and the Materials Project or the COD lists a sample in its space group.", "Formation energies here have false steps from one lanthanide to the next. The energy above the hull mostly cancels these steps. These calculations overstate the lanthanides' contraction. In our r²SCAN tests against measured cells, insulators' volumes were typically 2% too large with Pr or Nd and 1 to 2% too small with Dy to Tm, against 0.5% too large with Y, La or Lu.", "No moments survive from a start with parallel spins.", "The band gap is indirect, from Γ to X. The least direct gap lies at Γ.", "In VASP's r²SCAN it has no gap with spin–orbit coupling, as the valence and conduction bands overlap by at least 0.07 eV."]}, "run_times": {"relaxation_and_ground_state": ["The learned potential PET-OMat, first guess at the structure, which DFT may not use (3 atoms): 11 s on 4 vCPUs (AMD EPYC).", "Our DFT code, r²SCAN single point, 4 runs (3 atoms): from 4 s (6×6×6 k-mesh, light settings) to 7 s (5×5×5 k-mesh, spin-polarised) on 4 vCPUs (AMD EPYC), summing to 22 s.", "Our DFT code, r²SCAN relaxation (3 atoms, 6×6×6 k-mesh, 4 steps): 7 s on 4 vCPUs (AMD EPYC).", "Our DFT code, r²SCAN single point with band energies, 2 runs (3 atoms, 7×7×7 k-mesh): 5 s (bands at 5 k-points) and 7 s (bands at 72 k-points) on 4 vCPUs (AMD EPYC)."]}}